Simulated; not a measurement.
{"formula": "LaPtAuAl5", "space_group": "Imm2", "property": "plasma frequency and Fermi velocity", "method": {"name": "r²SCAN", "program": "The DFT code and BoltzTraP2 26.3.1", "known_error": "In our tests on 28 metals, its plasma frequencies missed the measured ones by 13% in the median and were mostly too high, most of all in the magnets Fe and FeSn, at 1.7 and 2.6 times the measured."}, "notes": ["BoltzTraP2 interpolated the bands from 244 irreducible k-points. The sums over the Fermi surface are at 300 K, without spin–orbit coupling. The plasma frequency is Drude's, unscreened. All electrons are taken to have one mean free path λ, which isn't calculated. Correlations that make electrons heavier are left out."], "values": {"plasma_frequency_eV": 4.58, "rms_fermi_velocity_1e5_m_per_s": 7.29, "resistivity_times_mean_free_path_1e-16_ohm_m2": 17.8, "lowest_plasma_frequency_eV": 4.16, "highest_plasma_frequency_eV": 4.83, "resistivity_times_mean_free_path_along_best_axis_1e-16_ohm_m2": 16.1, "resistivity_times_mean_free_path_along_worst_axis_1e-16_ohm_m2": 21.4}, "structure": {"cell": {"a": 4.16, "b": 7.314, "c": 9.961}, "sites": [["La", "2a", 0, 0, 0], ["Pt", "2b", 0, 0.5, 0.2433], ["Au", "2b", 0, 0.5, 0.7557], ["Al", "2b", 0, 0.5, 0.0027], ["Al", "4d", 0, 0.1827, 0.6521], ["Al", "4d", 0, 0.1928, 0.3558]], "relaxed_in": "r²SCAN", "starting_structure": "a calculated one from the Open Quantum Materials Database"}, "ground_state": {"method": "r²SCAN", "program": "dft", "energy_above_hull_meV_per_atom": 50, "magnetic_order": "none"}, "notes_on_the_results": {"notes": ["The plasma frequency is 4.83 eV along a, 4.72 along c and 4.16 along b, with a root mean square of 4.58. On their own k-mesh, these sums have 0.29 states per eV and atom at the Fermi level.", "The resistivity times λ is 16.1 × 10⁻¹⁶ Ω m² along a, 16.8 along c and 21.4 along b, with a harmonic mean of 17.8."]}, "run_times": {"this_property": ["r²SCAN single point with band energies (8 atoms, 288 k-points, bands at 98 k-points): 21 s on 4 vCPUs (AMD EPYC).", "r²SCAN single point with band energies, 2 runs (8 atoms, 288 k-points): 12 s (bands at 244 k-points) and 12 s (bands at 320 k-points) on 16 vCPUs (AMD EPYC).", "BoltzTraP2, band interpolation and Boltzmann transport, 2 runs (8 atoms, 4 bands): 10 s (98 irreducible k-points) and 10 s (244 irreducible k-points) on 4 vCPUs (AMD EPYC).", "Together these used 9.1 vCPU-minutes."]}}